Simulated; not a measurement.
{"formula": "Al(NH3)2F3", "space_group": "C2/m", "property": "orbital make-up of the electronic states", "method": {"name": "r²SCAN+rVV10, with Löwdin's projections of the states", "program": "our DFT code", "known_error": "In our tests on 61 crystals, our DFT code and VASP agreed within 0.05 eV on a centre and 1 point on a share nine times in ten, but another choice of orbitals often changes a share by 10 to 60% of itself, and typically moves a centre by 0.1 eV, or by 0.3 for an early metal's d and 0.7 for a metal's p."}, "notes": ["Our DFT code projects the states on free atoms' orbitals, made orthogonal by Löwdin's method, and our own script averages over energy, so counts and shares are approximate.", "A shell's centre is the mean energy of the middle 80% of its filled states, over all its element's atoms, and its marks are the means around their 10% and 90% points. Its count includes its share of the bonds, so a formally empty shell has one too.", "What a shell has below the lowest energy that is counted, as in the 2s bands of N, O and F, is left out, so its count can be short.", "Energies are from the valence-band top, and states are counted down to −12 eV. A shell may have gaps between its marks, so its centre is a mean and needn't be a level. Weight in a distant band can pull a mark far out, and the centre too.", "The shares of the highest filled and the lowest empty state are means over any states that are degenerate with them. Those within 0.3 eV can differ, since a flatter band nearby can outweigh that state.", "The remaining notes are on the crystal's structure and ground state.", "The gap in r²SCAN+rVV10 is typically 20 to 30% too narrow, by our tests."], "caution": "Some of these results are doubtful; see the notes after them.", "structure": {"cell": {"a": 9.75, "b": 3.748, "c": 6.767, "beta": 132.24}, "sites": [["Al", "2a", 0, 0, 0], ["N", "4i", 0.276, 0, 0.2784], ["H", "4i", 0.3309, 0, 0.47], ["H", "8j", 0.1658, 0.2864, 0.7356], ["F", "2b", 0, 0.5, 0], ["F", "4i", 0.0122, 0, 0.75]], "relaxed_in": "r²SCAN+rVV10", "starting_structure": "a calculated one from the Materials Project"}, "values": {"filled_shells": {"Al 3p": {"electrons_per_atom": 0.6, "centre_eV": -3.36, "lower_mark_eV": -5.4, "upper_mark_eV": -1.4}, "N 2p": {"electrons_per_atom": 4.3, "centre_eV": -3.77, "lower_mark_eV": -5.5, "upper_mark_eV": -0.7}, "H 1s": {"electrons_per_atom": 0.4, "centre_eV": -4.98, "lower_mark_eV": -5.6, "upper_mark_eV": -3.2}, "F 2p": {"electrons_per_atom": 5.7, "centre_eV": -2.16, "lower_mark_eV": -4.6, "upper_mark_eV": -0.8}}, "shares_within_0.3_eV_of_the_valence_band_top_percent": {"F 2p": 47, "N 2p": 46, "Al 3p": 2, "H 1s": 1, "the rest": 3}, "shares_within_0.3_eV_of_the_conduction_band_bottom_percent": {"H 1s": 44, "Al 3p": 2, "N 2p": 1, "F 2p": 1, "the rest": 51}, "shares_of_the_highest_filled_state_percent": {"N 2p": 49, "F 2p": 46, "Al 3p": 3, "H 1s": 1, "the rest": 3}, "shares_of_the_lowest_empty_state_percent": {"H 1s": 46, "N 2p": 1, "the rest": 53}}, "ground_state": {"method": "r²SCAN+rVV10", "program": "our DFT code", "energy_above_hull_meV_per_atom": 3, "magnetic_order": "none"}, "notes_on_the_results": {"notes": ["The rest of the states lies in shells that aren't named, such as most elements' outer s, or in no orbital, as between the atoms. At the conduction-band bottom it is so large that the named shells are a poor description."]}, "run_times": {"this_property": ["Our DFT code, r²SCAN+rVV10 single point with density of states (12 atoms, 8×8×8 k-mesh, 17×17×17 k-mesh for the density of states): 32 s on 16 vCPUs (Intel Xeon)."]}}